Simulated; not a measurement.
{"formula": "BiTaO4", "space_group": "Cm", "property": "electric field gradients and quadrupole couplings", "method": {"name": "r²SCAN", "program": "dft", "known_error": "In our tests on 74 crystals, 83 quadrupole couplings of various elements lay typically 10% from the measured ones, and within 25% four times in five, though small ones can be far off."}, "notes": ["The gradients are for atoms at rest. Vzz is the tensor's principal value of largest size. A coupling is the size of eQVzz/h, for the isotope's tabulated quadrupole moment Q (Stone, IAEA, INDC(NDS)-0833, 2021, and for Bi arXiv:2503.19488). A site's number counts its element's sites in the structure's order. The gradients are calculated with harder PAW data than usual, which can change the gradients at elements other than Bi by about a tenth.", "Spin–orbit coupling is left out, which can move the gradients at and beside Bi and Ta. In our tests it moved some heavy elements' by next to nothing, and Bi's in Bi₂Se₃ by over half.", "The remaining notes are on the crystal's structure and ground state.", "With spin–orbit coupling a gap in r²SCAN is usually too narrow, so it needn't be nearer the real one than the gap without."], "caution": "Some of these results are doubtful; see the notes after them.", "values": {"sites": {"Bi": {"Vzz_1e21_V_per_m2": 37.5, "asymmetry": 0.88, "Vzz_axis": "towards a neighbouring O", "isotope": "209Bi", "quadrupole_coupling_size_MHz": 383, "highest_NQR_line_MHz": 59.6}, "Ta": {"Vzz_1e21_V_per_m2": 14.6, "asymmetry": 0.3, "isotope": "181Ta", "quadrupole_coupling_size_MHz": 1119, "highest_NQR_line_MHz": 238}, "O1": {"Vzz_1e21_V_per_m2": 4.79, "asymmetry": 0.1, "isotope": "17O", "quadrupole_coupling_size_MHz": 2.96, "highest_NQR_line_MHz": 0.887}, "O2": {"Vzz_1e21_V_per_m2": -0.36, "asymmetry": 0.17, "isotope": "17O", "quadrupole_coupling_size_MHz": 0.221, "highest_NQR_line_MHz": 0.066}, "O3": {"Vzz_1e21_V_per_m2": -4.56, "asymmetry": 0.95, "isotope": "17O", "quadrupole_coupling_size_MHz": 2.82, "highest_NQR_line_MHz": 0.753}, "O4": {"Vzz_1e21_V_per_m2": -4.19, "asymmetry": 0.39, "isotope": "17O", "quadrupole_coupling_size_MHz": 2.59, "highest_NQR_line_MHz": 0.756}}}, "structure": {"cell": {"a": 11.804, "b": 3.92, "c": 3.974, "beta": 94.68}, "sites": [["Bi", "2a", 0, 0, 0], ["Ta", "2a", 0.2856, 0, 0.6418], ["O", "2a", 0.1245, 0, 0.6462], ["O", "2a", 0.2853, 0, 0.1779], ["O", "2a", 0.4601, 0, 0.7612], ["O", "2a", 0.8194, 0, 0.6981]], "relaxed_in": "r²SCAN", "starting_structure": "a calculated one from the Alexandria database"}, "ground_state": {"method": "r²SCAN", "program": "dft", "energy_above_hull_meV_per_atom": 87, "magnetic_order": "none"}, "notes_on_the_results": {"notes": ["By Löwdin's projections, Bi's p orbital along the axis of Vzz holds 0.47 electrons, and the two across it 0.57 each on average. These counts move charge from anions to cations, so they compare only between sites with like neighbours, and to about 0.03 electron. In our tests an imbalance of under 0.2 electron followed the gradient poorly.", "Where the asymmetry is near 1, Vzz's sign and axis say little.", "The remaining notes are on the crystal's structure and ground state.", "The crystal lies 87 meV per atom above another structure of this formula, a measured one (COD 1532721) in space group Pnna.", "Without spin–orbit coupling, a wide gap in r²SCAN of an oxide of Bi is typically within about 10% of the measured edge of absorption."]}, "run_times": {"this_property": ["r²SCAN single point with electric field gradients (6 atoms, 420 k-points, 800 eV cutoff): 43 s on 4 vCPUs (AMD EPYC).", "r²SCAN single point (6 atoms, 420 k-points): 20 s on 4 vCPUs (AMD EPYC).", "Together these used 4.2 vCPU-minutes."]}}